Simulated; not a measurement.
{"formula": "Nb2RhPd", "space_group": "P4/mmm", "property": "relaxed structure and formation energy", "method": {"name": "r²SCAN", "program": "dft", "known_error": "On alloys and other crystals with few anions or none in our tests, it missed measured formation enthalpies by 0.05 eV per atom and volumes by 1.5% on average. Its competing phases and elements may have used any of our builds. Put on one zero, their energies agreed within 0.13 meV per atom in nine of ten, but about one magnetic run in fifty ended in another state."}, "notes": ["A learned potential took the relaxation's first steps, and DFT finished it. No distortion of lower symmetry was looked for, except any that an order of spins or orbitals brings, so the crystal may be unstable against one.", "The hull is built from a list of measured and predicted phases of these elements, in the same method. Most of those were relaxed by a learned potential and then loosely by DFT, which in a few left the potential's cell as it was.", "In our tests the cohesive energies of 22 transition metals missed by 0.4 eV per atom on average, and a compound carries its elements' errors in proportion.", "The states at the Fermi level are averaged over about 0.1 eV.", "The formation energy is relative to bcc Nb, fcc Rh and fcc Pd (ferromagnetic in r²SCAN, unlike the real metal; the moments lower that metal by about 10 meV per Pd atom).", "Our list of phases has no other structure of this formula, so none was compared."], "values": {"formation_energy_eV_per_atom": -0.384, "energy_above_hull_meV_per_atom": 29, "cohesive_energy_eV_per_atom": 5.99, "band_gap_eV": 0.0, "states_at_fermi_level_per_eV_per_atom": 0.85, "unenhanced_sommerfeld_coefficient_mJ_per_K2_per_mol_of_atoms": 2.0, "density_g_per_cm3": 10.34, "volume_Å3_per_atom": 15.87, "magnetic_order": "none", "dimensions_of_bonding": 3, "is_polar": false, "nearest_neighbours_Å": {"Nb–Rh": 2.77, "Pd–Pd": 2.82}, "neighbours": {"Nb": "4 Rh at 2.77 Å, 4 Nb at 2.82 Å and 4 Pd at 2.87 Å [cuboctahedron]", "Rh": "8 Nb at 2.77 Å and 4 Rh at 2.82 Å [cuboctahedron]", "Pd": "4 Pd at 2.82 Å and 8 Nb at 2.87 Å [cuboctahedron]"}, "shortest_distances_of_other_pairs_Å": {"Rh–Pd": 4.0}, "lowest_mixture_of_other_formulas": [{"formula": "NbPd2", "space_group": "Immm", "share_of_atoms": 0.375, "formation_energy_eV_per_atom": -0.436, "structure_is_from": "the Materials Project"}, {"formula": "Nb2Rh", "space_group": "P4_2/mnm", "share_of_atoms": 0.375, "formation_energy_eV_per_atom": -0.365, "structure_is_from": "Alexandria"}, {"formula": "NbRh", "space_group": "P4/mmm", "share_of_atoms": 0.25, "formation_energy_eV_per_atom": -0.452, "structure_is_from": "the Materials Project"}], "energy_above_that_mixture_meV_per_atom": 29}, "structure": {"cell": {"a": 2.818, "c": 7.995}, "sites": [["Nb", "2g", 0, 0, 0.2415], ["Rh", "1c", 0.5, 0.5, 0], ["Pd", "1d", 0.5, 0.5, 0.5]], "relaxed_in": "r²SCAN", "before_relaxation": {"source": "a calculated one from the Alexandria database", "space_group": "P4/mmm", "cell": {"a": 2.845, "c": 8.033}, "sites": [["Nb", "2g", 0, 0, 0.242], ["Rh", "1c", 0.5, 0.5, 0], ["Pd", "1d", 0.5, 0.5, 0.5]]}}, "notes_on_the_results": {"notes": ["No lower state came from starting with parallel or opposed spins."]}, "run_times": {"relaxation_and_ground_state": ["The learned potential PET-MAD, first guess at the structure, which DFT may not use (4 atoms): 14 s on 4 vCPUs (AMD EPYC).", "r²SCAN single point, 19 runs: from 5 s (4 atoms, 486 k-points, light settings) to 20 s (8 atoms, 324 k-points, spin-polarised, light settings) on 4 vCPUs (AMD EPYC), summing to 3.1 min.", "r²SCAN relaxation (4 atoms, 588 k-points, 5 steps): 10 s on 4 vCPUs (AMD EPYC).", "r²SCAN relaxation (4 atoms, 3,380 k-points, 6 steps): 12 s on 16 vCPUs (AMD EPYC).", "r²SCAN single point with band energies (4 atoms, 726 k-points, bands at 313 k-points): 7 s on 4 vCPUs (AMD EPYC).", "Together these used 18 vCPU-minutes."]}}